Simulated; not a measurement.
{"formula": "RbKCl2", "space_group": "R-3m", "property": "electric field gradients and quadrupole couplings", "method": {"name": "r²SCAN+rVV10", "program": "dft", "known_error": "In our tests on 74 crystals, 83 quadrupole couplings of various elements lay typically 10% from the measured ones, and within 25% four times in five, though small ones can be far off."}, "notes": ["The gradients are for atoms at rest. Vzz is the tensor's principal value of largest size. A coupling is the size of eQVzz/h, for the isotope's tabulated quadrupole moment Q (Stone, IAEA, INDC(NDS)-0833, 2021).", "The remaining notes are on the crystal's structure and ground state.", "The gap of a halide in r²SCAN+rVV10 is typically 25 to 35% too narrow, by our tests."], "caution": "The crystal's structure or ground state is in some doubt; see the notes after the results.", "structure": {"cell": {"a": 4.511, "c": 22.194}, "sites": [["Rb", "3a", 0, 0, 0], ["K", "3b", 0, 0, 0.5], ["Cl", "6c", 0, 0, 0.2454]], "relaxed_in": "r²SCAN+rVV10", "starting_structure": "a calculated one from the Materials Project"}, "values": {"sites": {"Rb": {"Vzz_1e21_V_per_m2": -1.23, "asymmetry": 0.0, "isotope": "87Rb", "quadrupole_coupling_size_MHz": 3.96, "highest_NQR_line_MHz": 1.98}, "K": {"Vzz_1e21_V_per_m2": 0.41, "asymmetry": 0.0, "isotope": "39K", "quadrupole_coupling_size_MHz": 0.591, "highest_NQR_line_MHz": 0.296}, "Cl": {"Vzz_1e21_V_per_m2": -0.019, "asymmetry": 0.0, "Vzz_axis": "along c", "isotope": "35Cl", "quadrupole_coupling_size_MHz": 0.038, "highest_NQR_line_MHz": 0.019}}}, "ground_state": {"method": "r²SCAN+rVV10", "program": "dft", "energy_above_hull_meV_per_atom": 5, "magnetic_order": "none"}, "notes_on_the_results": {"notes": ["By Löwdin's projections, Cl's p orbital along the axis of Vzz holds 1.94 electrons, and the two across it 1.94 each on average. These counts move charge from anions to cations, so they compare only between sites with like neighbours, and to about 0.03 electron. In our tests an imbalance of under 0.2 electron followed the gradient poorly.", "The remaining notes are on the crystal's structure and ground state.", "Learned potentials relaxed some other structures of this formula and put them higher, and DFT didn't calculate them, so one may still be lower."]}, "run_times": {"this_property": ["r²SCAN+rVV10 single point with electric field gradients (4 atoms, 256 k-points): 13 s on 4 vCPUs (Intel Xeon).", "r²SCAN+rVV10 single point (4 atoms, 256 k-points): 15 s on 4 vCPUs (Intel Xeon).", "Together these used 1.9 vCPU-minutes."]}}